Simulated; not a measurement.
{"formula": "AgCd2GaSe4", "space_group": "I-42m", "property": "point defect", "of": {"defect": "Se vacancy"}, "method": {"name": "r²SCAN+rVV10 supercell at one k-point, searched from several starting structures in PBEsol, corrected for its size, and set against HSE06's band edges", "program": "VASP 6.6.1, with our DFT code for the band edges and the permittivity, and pydefect 0.10.1 for the correction", "known_error": "Seven anion vacancies' levels were 0.6 eV from measured ones on average; formation energies were 0.5 eV off for Schottky and Frenkel pairs, nearly all in halides, and a like calculation of neutral oxygen vacancies was 0.8 eV off."}, "notes": ["Charges from +2 to −2 were calculated, in a supercell of 48 atoms whose images lie 11.2 Å apart. There, at one mean-value k-point, away from Γ, VASP relaxed 14 defect structures with PBEsol, and then, with r²SCAN+rVV10, the best at each charge that the defect held. A relaxation stops, often at its first step in the second functional, once it is predicted to gain under 4 meV more in the first or 8 meV in the second, and that gain is counted. One that runs out of steps may have up to 50 meV left. The size correction (after Kumagai and Oba) uses a static permittivity of 10.1 to 10.2 by axis.", "Only the nearest neighbours are listed, so longer bonds may be left out.", "The remaining notes are on the crystal's structure and ground state.", "r²SCAN+rVV10 puts Cu's and Ag's filled d levels too high, so such a compound's gap is typically 0.6 to 1.1 eV too narrow, and can close."], "caution": "Some of these results are doubtful; see the notes after them.", "structure": {"cell": {"a": 6.053, "c": 11.533}, "sites": [["Ag", "2a", 0, 0, 0], ["Cd", "4d", 0, 0.5, 0.25], ["Ga", "2b", 0, 0, 0.5], ["Se", "8i", 0.2334, 0.2334, 0.383]], "relaxed_in": "r²SCAN+rVV10", "starting_structure": "a calculated one from the Alexandria database"}, "values": {"host_band_gap_eV": 1.44, "stable_charges": [2, 0], "transition_levels": [{"charges": "+2/0", "above_valence_band_eV": 0.54, "below_conduction_band_eV": 0.91}], "formation_energy_with_fermi_level_at_valence_band_top_eV": {"+2": 1.09, "0": 2.17, "-1": 3.67, "-2": 5.5}, "formation_energy_with_fermi_level_in_mid_gap_eV": 2.17, "growth_for_these_energies": {"favours_the_defect": "most", "chemical_potentials_from_elements_at_0_K_eV": {"Se": -0.44}, "in_equilibrium_with": ["elemental Ag", "solid CdSe from the Materials Project", "solid AgGaSe₂ from the Materials Project", "solid CdGa₂Se₄ from the Materials Project"]}, "opposite_growth": {"chemical_potentials_from_elements_at_0_K_eV": {"Se": -0.03}, "in_equilibrium_with": ["solid CdSe from the Materials Project", "solid AgGaSe₂ from the Materials Project", "solid CdGa₂Se₄ from the Materials Project", "solid AgSe₂ (structure by analogy)"], "adds_to_formation_energy_eV": 0.41}}, "ground_state": {"method": "r²SCAN+rVV10", "program": "our DFT code", "energy_above_hull_meV_per_atom": 2, "magnetic_order": "none"}, "notes_on_the_results": {"notes": ["Aligned by the mean electrostatic potential, HSE06's valence-band top lies 0.33 eV below r²SCAN+rVV10's, and its conduction-band bottom 0.26 eV above r²SCAN+rVV10's, whose gap is 0.85 eV with the supercell's settings. Unless it is said below, a deep level stays put while those edges move, so its depth changes by that edge's shift.", "The level (+2/0) takes more than one electron at once (negative U), and there the charge +1 lies 0.55 eV higher with its electron self-trapped (and its self-interaction taken out). No negative state was found to be stable in the gap (though the crossing (0/−1) lies only 0.06 eV inside the conduction band).", "At a charge of +2, its nearest Ga (at first 2.41 Å away) moves about 0.65 Å outwards, its 2 nearest Cd (at first 2.64 Å away) move about 0.7 Å outwards, and its nearest Ag (at first 2.65 Å away) moves about 0.6 Å outwards. At a charge of 0, one Ag atom nearby moves 1.5 Å towards the site, and then has 1 Ga at 2.69 Å, 2 Cd at 2.87 Å and 2 Se at 2.97 Å.", "At a charge of −2 it or the atoms near it can rearrange, but the best such structure that was found misses being stable by 0.45 eV where it comes nearest: one Cd atom nearby moves 1.3 Å towards the site, and then has 1 Ga at 2.74 Å, 1 Ag at 2.84 Å, 3 Se at 2.91 to 3.12 Å and 1 Cd at 2.96 Å, while one other Cd atom moves 1.0 Å.", "These energies put the crystal 2 meV per atom above its competing phases of other formulas, which is within the functional's error, so it is taken as level with them, which narrows the chemical potentials' range or fixes them.", "These further numbers aren't settled. The distortion that traps the electron costs 0.84 eV, so that its light would peak at 0.25 eV.", "With the Fermi level at the valence-band top, the formation energy is 2.17 eV at a charge of +1. By these runs that charge is never stable."]}, "run_times": {"this_property": ["Our DFT code, r²SCAN single point, 2 runs (8 atoms): 9 s (75 k-points) and 14 s (200 k-points) on 4 vCPUs (AMD EPYC).", "Our DFT code, r²SCAN single point with band energies, 3 runs (8 atoms, 5×5×5 k-mesh): from 10 s (bands at 3 k-points) to 25 s (bands at 70 k-points) on 4 vCPUs (AMD EPYC), summing to 47 s.", "Our DFT code, HSE06 single point with band energies (8 atoms, 75 k-points, bands at 1 k-point): 47 s on 16 vCPUs (AMD EPYC).", "Our DFT code, r²SCAN DFPT Γ-point phonons, permittivity and Born charges with their ground state (8 atoms, 5×5×5 k-mesh, further k-points of its own for the field's response): 67 s on 16 vCPUs (AMD EPYC).", "pydefect, finite-size charge corrections, 18 runs: 2 to 4 s each on 4 vCPUs, summing to 58 s.", "Its runs, timed or not, include those on the perfect crystal, and any on an element, but not those behind its hull of competing phases."]}}